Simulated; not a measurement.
{"formula": "C10H18N2O7", "space_group": "Pc", "property": "band gap", "method": {"name": "HSE06, without phonons or spin–orbit coupling, but for the values that name the coupling", "program": "dft"}, "notes": ["HSE06's band edges were sought on its k-mesh, at points where the ground state's bands lie at or near their edges, and where its own levels pointed to a narrower gap. So a place that symmetry doesn't fix is usually taken from those bands, and is only rough.", "Coordinates of k are in the reciprocal axes of the conventional cell."], "values": {"band_gap_eV": 6.69, "gap_type": "indirect, but nearly direct", "valence_top_at": "near k = (0.2, 0.5, −0.43)", "conduction_bottom_at": "zone-boundary point k = (0.5, 0, 0)", "least_direct_gap_eV": 6.72, "least_direct_gap_at": "zone-boundary point k = (0, 0.5, 0)", "band_gap_with_spin_orbit_eV": 6.69}, "structure": {"cell": {"a": 7.043, "b": 8.059, "c": 10.266, "beta": 105.71}, "sites": [["C", "2a", 0, 0.0201, 0], ["C", "2a", 0.0964, 0.1317, 0.9198], ["C", "2a", 0.2493, 0.4444, 0.1336], ["C", "2a", 0.2821, 0.3743, 0.2753], ["C", "2a", 0.4901, 0.0973, 0.7612], ["C", "2a", 0.516, 0.2171, 0.4533], ["C", "2a", 0.6304, 0.4606, 0.3422], ["C", "2a", 0.6625, 0.1207, 0.8877], ["C", "2a", 0.7229, 0.152, 0.509], ["C", "2a", 0.7851, 0.4278, 0.2666], ["H", "2a", 0.0358, 0.2576, 0.91], ["H", "2a", 0.0817, 0.0963, 0.5235], ["H", "2a", 0.1575, 0.1217, 0.748], ["H", "2a", 0.1841, 0.268, 0.2721], ["H", "2a", 0.252, 0.1407, 0.9763], ["H", "2a", 0.2522, 0.4659, 0.3457], ["H", "2a", 0.4065, 0.1181, 0.4301], ["H", "2a", 0.4816, 0.2972, 0.5295], ["H", "2a", 0.5169, 0.2351, 0.2554], ["H", "2a", 0.5453, 0.4292, 0.8023], ["H", "2a", 0.6121, 0.1566, 0.9754], ["H", "2a", 0.7008, 0.4813, 0.4495], ["H", "2a", 0.7321, 0.0913, 0.6051], ["H", "2a", 0.7519, 0.2214, 0.8648], ["H", "2a", 0.7993, 0.0892, 0.3356], ["H", "2a", 0.8312, 0.2516, 0.5279], ["H", "2a", 0.9914, 0.0786, 0.0939], ["H", "2a", 0.9904, 0.4761, 0.6514], ["O", "2a", 0.0713, 0.0588, 0.7908], ["O", "2a", 0.0776, 0.4871, 0.5817], ["O", "2a", 0.3748, 0.4311, 0.0723], ["O", "2a", 0.3717, 0.2167, 0.7345], ["O", "2a", 0.4829, 0.0324, 0.1924], ["O", "2a", 0.8283, 0.2822, 0.2457], ["O", "2a", 0.8592, 0.4421, 0.7308], ["N", "2a", 0.4903, 0.3178, 0.3271], ["N", "2a", 0.7927, 0.0273, 0.4235]], "relaxed_in": "r²SCAN+rVV10", "starting_structure": "a measured one from the Crystallography Open Database"}, "ground_state": {"method": "r²SCAN+rVV10", "program": "dft", "energy_above_hull_meV_per_atom": 168, "band_gap_eV": 5.32, "magnetic_order": "none"}, "notes_on_the_results": {"notes": ["Spin–orbit coupling doesn't change the gap in r²SCAN on this structure, and so is taken not to change HSE06's."], "on_the_method": {"known_error": "In our tests on 19 crystals other than halides to which it gave over 6 eV, HSE06 missed the measured gap, mostly an edge of absorption, by 0.65 eV on average, and was usually too narrow."}}, "run_times": {"this_property": ["HSE06 single point with band energies (74 atoms, 12 k-points, bands at 7 k-points): 1.9 min on 16 vCPUs (AMD EPYC).", "r²SCAN single point, 2 runs (74 atoms): 25 s (24 k-points) and 32 s (72 k-points) on 16 vCPUs (AMD EPYC).", "r²SCAN single point with band energies, 2 runs (74 atoms, 24 k-points): 39 s (bands at 45 k-points) and 49 s (bands at 70 k-points) on 16 vCPUs (AMD EPYC).", "r²SCAN+SOC single point with band energies (74 atoms, 24 k-points, with a search for the band edges over many further k-points): 3.2 min on 16 vCPUs (AMD EPYC).", "Together these used 2.0 vCPU-hours.", "Of these, the runs added for a study of the band edges with spin–orbit coupling (methods run: r²SCAN, r²SCAN+SOC) used 90 vCPU-minutes.", "A calculation may also rest on runs that weren't added for it."]}}